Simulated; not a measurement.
{"formula": "LaMgRu", "space_group": "Cmce", "property": "electric field gradients and quadrupole couplings", "method": {"name": "r²SCAN", "program": "dft", "known_error": "In our tests on 74 crystals, 83 quadrupole couplings of various elements lay typically 10% from the measured ones, and within 25% four times in five, though small ones can be far off."}, "notes": ["The gradients are for atoms at rest. Vzz is the tensor's principal value of largest size. A coupling is the size of eQVzz/h, for the isotope's tabulated quadrupole moment Q (Stone, IAEA, INDC(NDS)-0833, 2021)."], "caution": "Some of these results are doubtful; see the notes after them.", "values": {"sites": {"La": {"Vzz_1e21_V_per_m2": 26.8, "asymmetry": 0.59, "Vzz_axis": "towards a neighbouring Ru", "isotope": "139La", "quadrupole_coupling_size_MHz": 133, "highest_NQR_line_MHz": 27.5}, "Mg": {"Vzz_1e21_V_per_m2": -2.95, "asymmetry": 0.47, "isotope": "25Mg", "quadrupole_coupling_size_MHz": 14.2, "highest_NQR_line_MHz": 4.09}, "Ru": {"Vzz_1e21_V_per_m2": 15.2, "asymmetry": 0.34, "isotope": "101Ru", "quadrupole_coupling_size_MHz": 169, "highest_NQR_line_MHz": 49.6}}}, "structure": {"cell": {"a": 6.653, "b": 11.827, "c": 7.346}, "sites": [["La", "8f", 0, 0.207, 0.0959], ["Mg", "8e", 0.25, 0.4739, 0.25], ["Ru", "8f", 0, 0.1095, 0.4822]], "relaxed_in": "r²SCAN", "starting_structure": "a calculated one from the Open Quantum Materials Database"}, "ground_state": {"method": "r²SCAN", "program": "dft", "energy_above_hull_meV_per_atom": 0, "magnetic_order": "none"}, "notes_on_the_results": {"notes": ["At Mg and Ru, a coarser mesh of k-points may change the gradient by up to a quarter, or by 0.04 × 10²¹ V/m² where it is small."]}, "run_times": {"this_property": ["r²SCAN single point with electric field gradients, 2 runs (12 atoms): 10 s (300 k-points) and 23 s (720 k-points) on 16 vCPUs (AMD EPYC)."]}}